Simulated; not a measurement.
{"formula": "Ca3Sc2NpN6", "space_group": "C2/m", "property": "refractive index and optical absorption", "method": {"name": "r²SCAN by independent particles, moved to HSE06's gap, without excitons, local fields, phonons or spin–orbit coupling", "program": "dft", "known_error": "We have no test on magnets, and in our tests on 54 other crystals with direct gaps over 1.2 eV, it missed the refractive index measured below the gap by 3% on average."}, "notes": ["In a magnet one shift for all transitions is crude, and those within an ion's own shell, which colour many such crystals, are missing. With Np, spin–orbit coupling could lower the edge by anything from almost nothing to about 1.2 eV, and no value from this spectrum is corrected for that. If p, d or f levels of Np form a band edge, spin–orbit coupling mixes them, which can brighten a weak or forbidden transition, though not one that parity forbids. r²SCAN misplaces the f levels of Np, so the transitions from or to them are unreliable.", "Spin–orbit coupling, which is left out, splits a partly filled f shell, and may change the gap and this spectrum markedly.", "The onsets share the error of HSE06's gap. We have no test on such magnets, and in our tests on four magnetic dioxides of actinides HSE06 missed the measured gap by 0.3 eV on average.", "Coordinates of k are in the reciprocal axes of the conventional cell.", "The remaining notes are on the crystal's structure and ground state.", "A partly filled 5f shell has several states in r²SCAN, and a calculation can end in one that is up to 0.1 eV per atom above the lowest, with another gap and another ranking of the magnetic orders.", "The ground state's moments on neptunium are the spins alone, without the orbital moments that spin–orbit coupling brings. The real moments on neptunium, and their order, may be quite different, or they may vanish.", "r²SCAN puts the filled 5f levels of neptunium too high and the empty ones too low, so the real gap may be much wider than r²SCAN's.", "With spin–orbit coupling a gap in r²SCAN is usually too narrow, so it needn't be nearer the real one than the gap without.", "r²SCAN can choose the wrong magnetic order, or give one to a crystal that really has none."], "caution": "The crystal's structure or ground state is in some doubt; see the notes after the results.", "structure": {"cell": {"a": 5.757, "b": 9.98, "c": 5.899, "beta": 108.92}, "sites": [["Ca", "2a", 0, 0, 0], ["Ca", "4g", 0, 0.33, 0], ["Sc", "4h", 0, 0.1664, 0.5], ["Np", "2d", 0, 0.5, 0.5], ["N", "4i", 0.2512, 0, 0.711], ["N", "8j", 0.2319, 0.3394, 0.714]], "relaxed_in": "r²SCAN", "starting_structure": "a calculated one from the Alexandria database"}, "values": {"refractive_index_at_long_wavelengths": 2.58, "electronic_permittivity": 6.66, "refractive_index_at_589_nm": 2.75, "refractive_index_at_589_nm_by_polarisation": {"perpendicular to the ab plane": 2.63, "along b": 2.81, "along a": 2.82}, "birefringence_at_long_wavelengths": 0.148, "birefringence_at_589_nm": 0.19, "abbe_number": 11, "onset_of_direct_absorption_at_1_per_μm_eV": 2.87, "onset_above_band_gap_eV": 0.13, "onset_of_direct_absorption_at_10_per_μm_eV": 3.33, "direct_absorption_at_589_nm_per_μm": 0, "efficiency_of_an_ideal_solar_cell_0.5_μm_thick_by_direct_absorption_percent": 5.5}, "ground_state": {"method": "r²SCAN", "program": "dft", "energy_above_hull_meV_per_atom": 3, "magnetic_order": "ferromagnetic", "kind_of_order_is_decided_in_this_method": false}, "notes_on_the_results": {"notes": ["Every transition is moved up by 1.15 eV, which makes the least direct gap 2.80 eV, as in HSE06. The band gap in HSE06 is 2.74 eV, and without a phonon or the flip of a spin nothing is absorbed between the two.", "The transition across r²SCAN's least direct gap, at the zone-boundary point k = (0, 1, 0), is weak: its Kane energy 2|p|²/m is 0.06 eV, as a mean over polarisations. The first transition at that point whose mean Kane energy is 1 eV or more lies 1.23 eV higher.", "The polarisations' onsets lie close together: their spread, from where one reaches 1 per μm to where all do, is 0.04 eV.", "Up to 10 eV, the mean ε₂, smoothed by 0.1 eV, has peaks of 8.6 at 4.7 eV and 6.4 at 8.1 eV.", "Sunlight (AM1.5G) offers 3.6 mA/cm² above the band gap of 2.74 eV, of which a film 500 nm thick on a mirror, with no reflection at its front, absorbs 2.5 by direct transitions. With only the radiative loss of a perfect absorber with that gap, a film's efficiency would be 5.5%.", "The remaining notes are on the crystal's structure and ground state.", "The magnetic order is undecided, since the lowest states are too close to rank with confidence."]}, "run_times": {"this_property": ["HSE06 single point with band energies, 2 runs (12 atoms, 45 k-points, bands at 9 k-points, spin-polarised): 1.8 to 2.1 min each on 16 vCPUs (AMD EPYC).", "PBEsol+U single point, 2 runs (12 atoms, 3×3×3 k-mesh, spin-polarised): 4 to 5 s each on 4 vCPUs (AMD EPYC).", "PBEsol+U search for the lowest filling of the orbitals (12 atoms, 3×3×3 k-mesh, spin-polarised, light settings): 51 s on 4 vCPUs (AMD EPYC).", "r²SCAN single point with independent-particle optics, 2 runs (12 atoms, 294 k-points, spin-polarised): 22 s (1 k-point for the optics, 55 empty bands) and 7.5 min (73 empty bands, k·p interpolation between the k-points) on 16 vCPUs.", "Together these used 3.2 vCPU-hours."]}}